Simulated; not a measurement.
{"formula": "Ba2Zn15Ga2", "space_group": "R-3m", "property": "plasma frequency and Fermi velocity", "method": {"name": "r²SCAN", "program": "The DFT code and BoltzTraP2 26.3.1", "known_error": "In our tests on 28 metals, its plasma frequencies missed the measured ones by 13% in the median and were mostly too high, most of all in the magnets Fe and FeSn, at 1.7 and 2.6 times the measured."}, "notes": ["BoltzTraP2 interpolated the bands from 1353 irreducible k-points. The sums over the Fermi surface are at 300 K, without spin–orbit coupling. The plasma frequency is Drude's, unscreened. All electrons are taken to have one mean free path λ, which isn't calculated. Correlations that make electrons heavier are left out."], "structure": {"cell": {"a": 9.301, "c": 13.364}, "sites": [["Ba", "6c", 0, 0, 0.339], ["Zn", "9d", 0.5, 0, 0.5], ["Zn", "18f", 0.2885, 0, 0], ["Zn", "18h", 0.1662, 0.8338, 0.4934], ["Ga", "6c", 0, 0, 0.0971]], "relaxed_in": "r²SCAN", "starting_structure": "a calculated one from the Alexandria database"}, "values": {"plasma_frequency_eV": 3.46, "rms_fermi_velocity_1e5_m_per_s": 6.85, "resistivity_times_mean_free_path_1e-16_ohm_m2": 31.0, "lowest_plasma_frequency_eV": 3.28, "highest_plasma_frequency_eV": 3.8, "resistivity_times_mean_free_path_along_best_axis_1e-16_ohm_m2": 26.3, "resistivity_times_mean_free_path_along_worst_axis_1e-16_ohm_m2": 34.1}, "ground_state": {"method": "r²SCAN", "program": "dft", "energy_above_hull_meV_per_atom": 93, "magnetic_order": "none"}, "notes_on_the_results": {"notes": ["The plasma frequency is 3.28 eV in the ab plane and 3.80 along c, with a root mean square of 3.46. On their own k-mesh, these sums have 0.17 states per eV and atom at the Fermi level.", "The resistivity times λ is 34.1 × 10⁻¹⁶ Ω m² in the ab plane and 26.3 along c, with a harmonic mean of 31.0."]}, "run_times": {"this_property": ["r²SCAN single point with band energies, 9 runs (19 atoms, 175 k-points): from 16 s (bands at 35 k-points) to 3.8 min (bands at 1,353 k-points) on 16 vCPUs, summing to 12 min.", "BoltzTraP2, band interpolation and Boltzmann transport, 5 runs (19 atoms, 8 bands): from 5 s (35 irreducible k-points) to 20 s (1,353 irreducible k-points) on 4 vCPUs (AMD EPYC), summing to 49 s.", "Together these used 3.3 vCPU-hours."]}}